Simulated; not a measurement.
{"formula": "Y4Co", "space_group": "Fdd2", "property": "electric field gradients and quadrupole couplings", "method": {"name": "r²SCAN", "program": "dft", "known_error": "These runs use the DFT code's usual PAW data, as the ground state did."}, "notes": ["The gradients are for atoms at rest. Vzz is the tensor's principal value of largest size. A coupling is the size of eQVzz/h, for the isotope's tabulated quadrupole moment Q (Stone, IAEA, INDC(NDS)-0833, 2021). A site's number counts its element's sites in the structure's order.", "The gradients are those of the magnetic state, whose order, uneven filling of the orbitals or slight distortion can give a site a gradient or an asymmetry that the structure's symmetry forbids. Where it makes a site's atoms differ, the largest is given. An NQR line leaves out the hyperfine field of that order, which would split it.", "The remaining notes are on the crystal's structure and ground state.", "r²SCAN puts the magnetic metals Cr, Fe and Co too low in energy beside many of their compounds, so one that has been made can seem unstable, most of all where that element is among its competing phases."], "caution": "Some of these results are doubtful; see the notes after them.", "values": {"sites": {"Y1": {"Vzz_1e21_V_per_m2": -3.84, "asymmetry": 0.17}, "Y2": {"Vzz_1e21_V_per_m2": -6.33, "asymmetry": 0.49}, "Co": {"Vzz_1e21_V_per_m2": -1.34, "asymmetry": 0.8, "Vzz_axis": "along c", "isotope": "59Co", "quadrupole_coupling_size_MHz": 13.6, "highest_NQR_line_MHz": 2.72}}}, "structure": {"cell": {"a": 12.452, "b": 12.87, "c": 7.355}, "sites": [["Y", "16b", 0.1188, 0.1679, 0], ["Y", "16b", 0.1207, 0.1668, 0.5072], ["Co", "8a", 0, 0, 0.5088]], "relaxed_in": "r²SCAN", "starting_structure": "a calculated one from the Alexandria database"}, "ground_state": {"method": "r²SCAN", "program": "dft", "energy_above_hull_meV_per_atom": 69, "magnetic_order": "ferromagnetic", "kind_of_order_is_decided_in_this_method": false}, "notes_on_the_results": {"notes": ["By Löwdin's projections in the DFT code, Co's d orbitals hold 8.04 electrons, and dxy + dx²−y² − (dxz + dyz)/2 − dz² is +0.01, with z along the axis of Vzz. These counts move charge from anions to cations, so they compare only between sites with like neighbours, and to about 0.03 electron. A positive imbalance makes Vzz more positive, but uneven p orbitals, which aren't counted, often outweigh it.", "At Y1 and Y2, a coarser mesh of k-points may change the gradient by up to a quarter, or by 0.04 × 10²¹ V/m² where it is small.", "The remaining notes are on the crystal's structure and ground state.", "The magnetic order is undecided, since the lowest states are too close to rank with confidence. DFT often gives a metal weak moments that the real one lacks, so this one's may not be real."]}, "run_times": {"this_property": ["r²SCAN single point with electric field gradients (10 atoms, 1,372 k-points, spin-polarised): 7.6 min on 16 vCPUs (Intel Xeon).", "r²SCAN single point with electric field gradients on a coarser k-mesh as a check (10 atoms, 9×9×9 k-mesh, spin-polarised): 4.9 min on 16 vCPUs (Intel Xeon).", "r²SCAN single point, 2 runs (10 atoms, 7×7×7 k-mesh, spin-polarised): 83 s to 2.1 min each on 16 vCPUs (AMD EPYC).", "Together these used 4.2 vCPU-hours."]}}